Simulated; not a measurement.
{"formula": "Ba3YMo2O9", "space_group": "Cm", "property": "electric field gradients and quadrupole couplings", "method": {"name": "r²SCAN+U (U = 2.7 eV on Mo)", "program": "dft", "known_error": "In our tests on 74 crystals, none a known magnet or with a U, 83 quadrupole couplings lay typically 10% from the measured ones, but small ones can be far off, and in four salts with nearly degenerate d orbitals Fe's Mössbauer splittings were mostly 1.6 to 3 times too large."}, "notes": ["The gradients are for atoms at rest. Vzz is the tensor's principal value of largest size. A coupling is the size of eQVzz/h, for the isotope's tabulated quadrupole moment Q (Stone, IAEA, INDC(NDS)-0833, 2021). A site's number counts its element's sites in the structure's order.", "The gradients are those of the magnetic state, whose order, uneven filling of the orbitals or slight distortion can give a site a gradient or an asymmetry that the structure's symmetry forbids. Where it makes a site's atoms differ, the largest is given. An NQR line leaves out the hyperfine field of that order, which would split it.", "The remaining notes are on the crystal's structure and ground state.", "The gap in r²SCAN+U may be too narrow, but a U on Mo or W can also open a gap in a crystal that is really a metal.", "r²SCAN+U can choose the wrong magnetic order, or give one to a crystal that really has none.", "With a U, an order of the d orbitals can distort a crystal far more than it really does."], "caution": "The crystal's structure or ground state is in some doubt; see the notes after the results.", "values": {"sites": {"Ba1": {"Vzz_1e21_V_per_m2": -0.91, "asymmetry": 0.23, "isotope": "137Ba", "quadrupole_coupling_size_MHz": 5.21, "highest_NQR_line_MHz": 2.63}, "Ba2": {"Vzz_1e21_V_per_m2": -2.08, "asymmetry": 0.2, "isotope": "137Ba", "quadrupole_coupling_size_MHz": 11.9, "highest_NQR_line_MHz": 5.98}, "Ba3": {"Vzz_1e21_V_per_m2": 1.25, "asymmetry": 0.78, "isotope": "137Ba", "quadrupole_coupling_size_MHz": 7.14, "highest_NQR_line_MHz": 3.92}, "Y": {"Vzz_1e21_V_per_m2": -1.72, "asymmetry": 0.21}, "Mo1": {"Vzz_1e21_V_per_m2": -6.76, "asymmetry": 0.09, "isotope": "95Mo", "quadrupole_coupling_size_MHz": 3.6, "highest_NQR_line_MHz": 1.08}, "Mo2": {"Vzz_1e21_V_per_m2": 4.15, "asymmetry": 0.01, "isotope": "95Mo", "quadrupole_coupling_size_MHz": 2.21, "highest_NQR_line_MHz": 0.662}, "O1": {"Vzz_1e21_V_per_m2": 2.67, "asymmetry": 0.01, "Vzz_axis": "along its bonds to Mo and Y", "isotope": "17O", "quadrupole_coupling_size_MHz": 1.66, "highest_NQR_line_MHz": 0.497}, "O2": {"Vzz_1e21_V_per_m2": 2.27, "asymmetry": 0.0, "Vzz_axis": "towards a neighbouring Mo", "isotope": "17O", "quadrupole_coupling_size_MHz": 1.41, "highest_NQR_line_MHz": 0.422}, "O3": {"Vzz_1e21_V_per_m2": -0.12, "asymmetry": 0.31, "Vzz_axis": "at 40° to its shortest bond (to Mo)", "isotope": "17O", "quadrupole_coupling_size_MHz": 0.074, "highest_NQR_line_MHz": 0.022}, "O4": {"Vzz_1e21_V_per_m2": -2.55, "asymmetry": 0.74, "Vzz_axis": "at 87° to its shortest bond (to Mo)", "isotope": "17O", "quadrupole_coupling_size_MHz": 1.58, "highest_NQR_line_MHz": 0.437}, "O5": {"Vzz_1e21_V_per_m2": 3.66, "asymmetry": 0.04, "Vzz_axis": "towards a neighbouring Mo", "isotope": "17O", "quadrupole_coupling_size_MHz": 2.26, "highest_NQR_line_MHz": 0.679}, "O6": {"Vzz_1e21_V_per_m2": -2.09, "asymmetry": 0.38, "Vzz_axis": "at 84° to its shortest bond (to Mo)", "isotope": "17O", "quadrupole_coupling_size_MHz": 1.3, "highest_NQR_line_MHz": 0.378}}}, "structure": {"cell": {"a": 10.206, "b": 5.887, "c": 7.222, "beta": 90.05}, "sites": [["Ba", "2a", 0, 0, 0], ["Ba", "2a", 0.3293, 0, 0.3373], ["Ba", "2a", 0.664, 0, 0.6736], ["Y", "2a", 0.9982, 0, 0.5045], ["Mo", "2a", 0.3306, 0, 0.8421], ["Mo", "2a", 0.664, 0, 0.164], ["O", "2a", 0.169, 0, 0.6811], ["O", "2a", 0.5115, 0, 0.0056], ["O", "2a", 0.8158, 0, 0.3196], ["O", "4b", 0.0826, 0.2643, 0.3204], ["O", "4b", 0.2501, 0.2487, 0.0067], ["O", "4b", 0.4074, 0.2371, 0.6832]], "relaxed_in": "r²SCAN+U (U = 2.7 eV on Mo)", "starting_structure": "a calculated one from the Alexandria database"}, "ground_state": {"method": "r²SCAN+U", "program": "dft", "energy_above_hull_meV_per_atom": 0, "magnetic_order": "antiferromagnetic"}, "notes_on_the_results": {"notes": ["By Löwdin's projections, O1's p orbital along the axis of Vzz holds 1.60 electrons, and the two across it 1.69 each on average; O4's p orbital along the axis of Vzz holds 1.71 electrons, and the two across it 1.63 each on average; O5's p orbital along the axis of Vzz holds 1.61 electrons, and the two across it 1.69 each on average. These counts move charge from anions to cations, so they compare only between sites with like neighbours, and to about 0.03 electron. In our tests an imbalance of under 0.2 electron followed the gradient poorly.", "The remaining notes are on the crystal's structure and ground state.", "The crystal's relaxation began in space group P-3m1 with 15 atoms in the primitive cell, and didn't keep that symmetry.", "The electrons with a U may settle in several states, and this is the lowest that a search found in this cell."]}, "run_times": {"this_property": ["r²SCAN+U single point with electric field gradients (30 atoms, 90 k-points, spin-polarised): 2.2 min on 16 vCPUs (Intel Xeon).", "r²SCAN+U single point (30 atoms, 90 k-points, spin-polarised): 4.6 min on 16 vCPUs (Intel Xeon).", "Together these used 1.8 vCPU-hours."]}}